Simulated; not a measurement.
{"property": "binding of a point defect to a dislocation", "host": "Si", "host_structure": "diamond-cubic", "dislocation": "Lomer edge dislocation", "burgers_vector": "1/2⟨110⟩, 3.85 Å long", "line": "⟨110⟩", "glide_plane": "{001}", "form": "5/7 ring (rings as seen along the line)", "defect": "interstitial H", "series": ["Interstitials at the Lomer edge dislocation in Si, by defect", "Interstitial H at the dislocations of Si, by dislocation", "Interstitial H at the Lomer edge dislocation in diamond-cubic elements, by host"], "definition": "The defect's energy in the perfect crystal less that at its best place found at the core, each over the same cell without it, so that a positive value means attraction. The defect is defined by the atoms added and removed, and may take any shape. The main value has the Fermi level at the middle of each method's own gap, and on each side the charge that HSE06 makes stable there, among those found. The cores' own bands keep their filling.", "cell": "A periodic cell of 560 atoms, 15.4 Å long along the line, has two straight dislocations of opposite sign. Each lies 19 Å from the nearest other, and the cell was strained to cancel its mean stress, except along the line. One dislocation takes the defect.", "method": "Plane-wave PAW DFT in our DFT code, at 0 K, with no vibrations or spin–orbit coupling. Every run has a cutoff of 330 eV (the middle of its fade, and below the program's default for many elements) and Gaussian smearing of 0.01 eV. r²SCAN relaxed the structures, at its own lattice. The values in HSE06 and a dielectric-dependent r²SCAN hybrid (8.5% exact exchange, which is 1/ε∞ in r²SCAN) are single points on those. Each supercell's energy follows our DFT code's search for lower electronic states, magnetic ones included. The reference is a perfect supercell of 576 atoms with the same length along the line. Forces are under 0.02 eV/Å, at the k-point (¼, ¼, ¼). Charged cells have Kumagai and Oba's correction, with r²SCAN's static permittivity (a mean of 11.7), and the two cells are aligned by the potential at the atoms farthest from the cores. A charge counts only where our own test finds its carriers bound to the defect, and not spread through the cell or along a core. A carrier that only a hybrid's own relaxation would trap is missed.", "search": "At the core the learned potential PET-MAD made 96 relaxations, from unlike hollows and other places and from random leaps. At each charge of the main search another learned potential relaxed 76 starts. DFT relaxed 12 structures: the lowest of those, and at other charges its own lowest. The perfect crystal was searched likewise, with 10 in DFT.", "known_errors": "This kind of calculation missed its small check against measurements. In Si, r²SCAN binds neutral O 44% and neutral B 90% more strongly than measured, and neutral Au 53% more weakly, though measurements average over sites. A weaker check of sites, mostly against images of nitride alloys, passed with 9 of 10: in eight cases in GaN, AlN and diamond (four from one experiment) r²SCAN puts the solute on the observed side of the core, as its size alone would, and in GaN it picks the dislocation that gathers more Al, but not the one that gathers more Mg. Binding energies in other hosts, and the charge levels, are unchecked. In 15 repeats, a cell with 1.8 times the atoms changed r²SCAN's binding by 0.025 eV (3%) on average, and by up to 0.08 eV (20%) for a charged dopant in GaAs. In 5, a longer line changed it by 0.016 eV (1%) on average. In 29 random cases, two searches from different seeds, one twice as wide and neither with exchanges of atoms, gave main values within 0.05 eV in 25. For a vacancy and an interstitial in SiC they differed by 0.6 and 0.7 eV (19 and 66%). In 6 cases the energy at some charge differed by over 0.1 eV, so the other charges and the levels are less sure. On 67 bindings in 14 semiconductors, r²SCAN in VASP differed by 0.024 eV (2%) on average, and at most by 0.18 eV (43%), for Cu in InP. That leaves out five in which VASP ended in another spin state, and those in which it gave no value. In 58 tests of r²SCAN, PBEsol and RPBE on small cells, these settings gave forces within 0.5% of those at 600 eV with the default cores.", "doubts": ["Some of these results are doubtful; see the notes after them."], "charge": {"at_the_core": 0, "in_the_perfect_crystal": 1}, "binding_energy_eV": {"r²SCAN": 0.83, "HSE06": 0.73, "dielectric-dependent r²SCAN hybrid": 0.83}, "agreement": "All find attraction. They span 0.10 eV, or 13% of their mean size.", "by_charge": {"+3": {"r²SCAN at the core": "leaves holes in a band", "r²SCAN in the perfect crystal": "not calculated"}, "+1": {"r²SCAN at the core": "2 Si at 1.71–1.74 Å, 0.0 μB", "r²SCAN in the perfect crystal": "2 Si at 1.59 Å, 0.0 μB", "binding_eV": {"r²SCAN": 0.64, "HSE06": 0.62}}, "0": {"r²SCAN at the core": "2 Si at 1.71–1.77 Å, 1.0 μB", "r²SCAN in the perfect crystal": "2 Si at 1.62 Å, 1.0 μB", "binding_eV": {"r²SCAN": 1.06, "HSE06": 1.11}}, "−1": {"r²SCAN at the core": "2 Si at 1.70–1.73 Å, 0.0 μB, but not stable while the clean core is neutral, so the core itself may hold these carriers", "r²SCAN in the perfect crystal": "1 Si at 1.70 Å, 0.0 μB"}, "−3": {"r²SCAN at the core": "leaves electrons in a band", "r²SCAN in the perfect crystal": "leaves electrons in a band"}}, "charge_levels": {"about": "Transitions between the charges that count, in eV above the perfect crystal's valence edge, so with no shallow, hydrogen-like ones. HSE06 has only the charges that r²SCAN makes stable, or nearly so, in or near its gap, at the core or in the crystal. The core's are given only within the window in which the clean core stays neutral, as judged by the clean array's bands and by opening a bond to trap two carriers.", "r²SCAN": {"crystal's_gap": 0.77, "in_the_perfect_crystal": {"+1/−1": 0.56}, "window": [0.21, 0.54], "at_the_core": "none found", "binding_eV_with_the_Fermi_level_at_the_window's_ends": [0.66, 0.99]}, "HSE06": {"crystal's_gap": 1.15, "in_the_perfect_crystal": {"+1/−1": 0.81}, "window": [0.23, 0.93], "at_the_core": {"+1/0": 0.46}, "binding_eV_with_the_Fermi_level_at_the_window's_ends": [0.62, 0.86]}}, "by_place": {"about": "r²SCAN's binding at each unlike place that it relaxed, with the charge +1 there and in the perfect crystal. ", "columns": ["x from the core's middle (Å)", "y", "the clean site's volume (% over the crystal's)", "nearest atoms", "binding (eV)"], "rows": [[1.1, -2.3, 9.9, "2 Si at 1.71–1.74 Å", 0.64], [-3.8, 0.0, 5.3, "2 Si at 1.69–1.71 Å", 0.54], [0.0, 0.7, 0.0, "2 Si at 1.65 Å", 0.42], [-1.0, -5.2, 12.1, "2 Si at 1.64–1.65 Å", 0.26]]}, "structures_in_r²SCAN": {"about": "Of the main states. Atoms are given in Å from the guest, with z along the line, and at the core y normal to {001}. The crystal's nearest neighbours are 2.36 Å apart. An interstitial's clean site is the six nearest atoms of the clean cell. A Löwdin charge depends on its basis, and suits only a comparison of the two places.", "clean_core": {"period_ang": 3.85, "in_7.70_ang_of_line": {"rings_of_3_4_5_or_7_atoms": {"5": 4, "7": 4}, "atoms_without_their_four_usual_neighbours": {}}, "shortest_and_longest_bonds_ang": {"Si–Si": [2.27, 2.56]}, "least_and_greatest_bond_angle_deg": [96, 129]}, "at_the_core": {"ang_from_the_core's_middle": 2.6, "side": "away from the extra half-plane (stretched)", "clean_site's_Voronoi_volume_percent_over_the_crystal's": 9.9, "electron's_potential_energy_at_the_clean_site_over_the_far_atoms'_eV": -0.41, "nearest_atoms": "2 Si at 1.71–1.77 Å", "host_atoms_that_moved_over_0.3_bonds": 0, "Lowdin_charge_e": -0.08, "moment_added_to_the_cell_muB": 1.0, "guest's_Hirshfeld_moment_muB": 0.03, "atoms": ["H 0.00 0.00 0.00", "Si -1.43 -0.95 0.00", "Si 1.64 0.66 0.00", "Si -1.11 -2.27 -1.95", "Si -1.11 -2.27 1.95", "Si 1.73 1.89 1.98", "Si 1.73 1.89 -1.98", "Si 3.26 -1.01 0.00", "Si -3.45 0.42 0.00", "Si -1.05 -0.76 -3.84", "Si -1.05 -0.76 3.84", "Si 1.24 0.46 3.84", "Si 1.24 0.46 -3.84", "Si 0.17 3.59 -1.92", "Si 0.17 3.59 1.92", "Si 0.91 -3.67 -1.91", "Si 0.91 -3.67 1.91"]}, "in_the_perfect_crystal": {"nearest_atoms": "2 Si at 1.59 Å", "host_atoms_that_moved_over_0.3_bonds": 0, "Lowdin_charge_e": -0.11, "moment_added_to_the_cell_muB": 0.0, "charge_correction_eV": 0.07, "atoms": ["H 0.00 0.00 0.00", "Si 0.00 -1.59 0.00", "Si 0.00 1.59 0.00", "Si -1.15 2.03 1.98", "Si 1.15 -2.03 1.98", "Si -2.29 -2.03 0.00", "Si 2.29 2.03 0.00", "Si -1.15 2.02 -1.99", "Si 1.15 -2.02 -1.99", "Si 0.01 1.18 3.85", "Si -0.01 -1.18 3.85", "Si -3.35 1.18 1.92", "Si -3.34 -1.18 1.94", "Si 3.35 -1.18 1.92", "Si 3.34 1.18 1.94", "Si -3.35 1.18 -1.92", "Si -3.34 -1.18 -1.94", "Si 3.35 -1.18 -1.92", "Si 3.34 1.18 -1.94", "Si -0.01 -1.18 -3.86", "Si 0.01 1.18 -3.86"]}}, "notes_on_the_results": {"doubts": ["So whatever happens over about 5 Å from a core may owe more to the cell than to a lone dislocation."]}, "run_times": ["r²SCAN relaxation of the host alone in the dipole's cell, with a search for lower electronic states, in our DFT code (560 atoms): 302 s on 32 vCPUs (AMD EPYC).", "a search of a defect's sites and shapes, with the learned potential PET-MAD, 2 runs (560 to 576 atoms): 296 to 396 s each on 16 vCPUs (AMD EPYC, Intel Xeon).", "r²SCAN relaxation of the defect in the dipole's cell, with a search for lower electronic states, in our DFT code, 12 runs (561 atoms): 378 to 3,910 s each on 32 vCPUs (AMD EPYC).", "relaxations with a learned potential, and not DFT, 10 runs (561 to 577 atoms): 9 to 18 s each on one shared H100.", "HSE06 single point of the defect in the dipole's cell, with a search for lower electronic states, in our DFT code, 3 runs (561 atoms): 45 to 85 s each on one H200.", "HSE06 single point of the host alone in the dipole's cell, with a search for lower electronic states, in our DFT code (560 atoms): 49 s on one H100.", "r²SCAN relaxation of carriers that the clean core traps, in the dipole's cell, with a search for lower electronic states, in our DFT code, 2 runs (560 atoms): 529 to 591 s each on 32 vCPUs (AMD EPYC).", "dielectric-dependent r²SCAN hybrid single point of the defect in the dipole's cell, with a search for lower electronic states, in our DFT code (561 atoms): 63 s on one H200.", "dielectric-dependent r²SCAN hybrid single point of the host alone in the dipole's cell, with a search for lower electronic states, in our DFT code (560 atoms): 56 s on one H200.", "r²SCAN relaxation of the host alone in the perfect supercell, with a search for lower electronic states, in our DFT code (576 atoms): 321 s on 32 vCPUs (AMD EPYC).", "r²SCAN relaxation of the defect in the perfect supercell, with a search for lower electronic states, in our DFT code, 9 runs (577 atoms): 432 to 1,337 s each on 32 vCPUs (AMD EPYC, Intel Xeon).", "r²SCAN relaxation of the defect in the perfect supercell, with a search for lower electronic states, in our DFT code (577 atoms): 61 s on one H100.", "HSE06 single point of the defect in the perfect supercell, with a search for lower electronic states, in our DFT code (577 atoms): 58 s on one H200.", "HSE06 single point of the host alone in the perfect supercell, with a search for lower electronic states, in our DFT code (576 atoms): 47 s on one H100.", "HSE06 single point of the defect in the perfect supercell, with a search for lower electronic states, in our DFT code, 2 runs (577 atoms): 48 to 57 s each on one H100.", "dielectric-dependent r²SCAN hybrid single point of the defect in the perfect supercell, with a search for lower electronic states, in our DFT code (577 atoms): 59 s on one H200.", "dielectric-dependent r²SCAN hybrid single point of the host alone in the perfect supercell, with a search for lower electronic states, in our DFT code (576 atoms): 56 s on one H200."]}